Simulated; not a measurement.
{"formula": "La2NiTiO6", "space_group": "P2_1/c", "property": "altermagnetism and spin splitting", "method": {"name": "r²SCAN+U (U = 2.4 eV on Ni and 1.4 eV on Ti)", "program": "dft", "known_error": "Its classing of a given order agreed with a second analysis for all 137 antiferromagnets in our tests, so it is as sure as the calculated order and structure."}, "notes": ["The remaining notes are on the crystal's structure and ground state.", "In our tests on oxides of divalent Mn or Ni, the gap in r²SCAN with a U was mostly too narrow, by up to 1.8 eV.", "r²SCAN+U can choose the wrong magnetic order, or give one to a crystal that really has none."], "values": {"is_altermagnet": false, "largest_spin_moment_within_a_sphere_μB": 1.69, "best_other_order_less_best_altermagnet_meV_per_magnetic_atom": -5.6}, "measured": ["Measured: ordered moment 2.05 μB (for Ni, 1.5 K, neutron powder diffraction)."], "structure": {"cell": {"a": 5.552, "b": 5.587, "c": 9.622, "beta": 125.28}, "sites": [["La", "4e", 0.2422, 0.0351, 0.7492], ["Ni", "2a", 0, 0, 0], ["Ti", "2d", 0.5, 0, 0.5], ["O", "4e", 0.181, 0.2068, 0.4596], ["O", "4e", 0.2521, 0.72, 0.4578], ["O", "4e", 0.3349, 0.0174, 0.2571]], "relaxed_in": "r²SCAN+U (U = 2.4 eV on Ni and 1.4 eV on Ti)", "starting_structure": "a calculated one from the Open Quantum Materials Database"}, "ground_state": {"method": "r²SCAN+U", "program": "dft", "energy_above_hull_meV_per_atom": 0, "magnetic_order": "antiferromagnetic"}, "notes_on_the_results": {"notes": ["In the calculated order, spins are opposed in 3/5 of the Ni–Ni pairs at 5.56 Å and in none at 5.59 Å. The real crystal's pattern can be another.", "It isn't an altermagnet, since a translation takes one spin's atoms to the other's, which makes the two spins' bands the same at every k-point. Of the orders that were searched, the best altermagnet lies 5.6 meV per Ni higher. That compares the best order of each sort on the structure and k-points of the search's rougher runs, and so leaves out what each gains by relaxing."]}}